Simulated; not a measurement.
{"series": "On bare bixbyite Sc₂O₃(111), one Sc atom takes 1 of an anionic ligand", "what_changes": "the ligand", "about": "These values are gathered from the members' own records, and the series may have further members that aren't given here. A pair of members is compared in the methods that have both. The methods disagree on it if two put it in opposite orders, each by more than any stated margin, and it's otherwise too close to tell if one is within that margin. Signs are counted likewise. A percentage is null where the mean size is within the margin. Agreement between methods doesn't show that they're right.", "quantities": [{"quantity": "the energy to take up the last ligand from its acid, in eV", "methods_and_checks": ["A model of a step in thermal atomic layer etching. Materials and reagents are varied systematically, so this pair needn't be a known or workable etch. Each value is the energy of its equation's right side less the left, so a large positive one is a very unfavourable step. What isn't in square brackets is a gas. Each gas is the one written molecule, though some would condense or form dimers, as those of Al and Ga do strongly. Plane-wave PAW DFT, with no zero-point terms. Learned potentials proposed the structures, r²SCAN+rVV10 converged them, and any other method is a single point on those. RPBE has no dispersion term, so can put a state that dispersion binds, as it does a large adsorbed molecule, far too high. This sort missed our check against whether acetylacetone etches oxide powders continuously, a little or not at all, which tests only an order. Over 9 cases, the energy of an atom's whole removal from one flat face in r²SCAN+rVV10 put 7 of 20 like pairs (35%) in the measured order, where the mark was 75% and chance gives 50%. So these energies alone don't tell which oxides an acid etches. No other acid was tested. Split afterwards, 4 of 6 pairs of one valence were right, but only 3 of the other 14. The likely reason is that these energies lack the entropy of the gas that is used up, and so favour a metal that takes more ligands. With two or more ligands on the atom, one search alone can miss a far lower form. "], "members": [{"member": "CF₃COO", "note": "[surface] + CF₃COOH → [Sc with 1 CF₃COO, 1 H]. By a learned potential, the surface with 1 CF₃COO on its Sc atom and 1 H on its O atoms is metastable by about 0.6 eV.", "r²SCAN+rVV10": -2.63, "HSE06-D3(BJ)": -2.67, "rev-vdW-DF2": -2.3, "RPBE": -1.53, "ωB97M-V": -2.74}, {"member": "CH₃COO", "note": "[surface] + CH₃COOH → [Sc with 1 CH₃COO, 1 H]. By a learned potential, the surface with 1 CH₃COO on its Sc atom and 1 H on its O atoms is metastable by about 0.6 eV.", "r²SCAN+rVV10": -2.39, "HSE06-D3(BJ)": -2.42, "rev-vdW-DF2": -2.07, "RPBE": -1.29, "ωB97M-V": -2.49}, {"member": "HCOO", "note": "[surface] + HCOOH → [Sc with 1 HCOO, 1 H]. By a learned potential, the surface with 1 HCOO on its Sc atom and 1 H on its O atoms is metastable by about 0.6 eV.", "r²SCAN+rVV10": -2.4, "HSE06-D3(BJ)": -2.39, "rev-vdW-DF2": -2.09, "RPBE": -1.42, "ωB97M-V": -2.46}, {"member": "Me₂amd", "note": "[surface] + H(Me₂amd) → [Sc with 1 Me₂amd, 1 H]. Me₂amd is N,N'-dimethylacetamidinate. By a learned potential, the surface with 1 Me₂amd on its Sc atom and 1 H on its O atoms is metastable by about 0.3 eV.", "r²SCAN+rVV10": -1.77, "HSE06-D3(BJ)": -1.88, "rev-vdW-DF2": -1.48, "RPBE": -0.26, "ωB97M-V": -1.89}, {"member": "OCH₃", "note": "[surface] + CH₃OH → [Sc with 1 OCH₃, 1 H]. With 1 OCH₃, 1 of the surface's own O has changed site. That state's energy includes this, on which the methods can differ much.", "r²SCAN+rVV10": -1.93, "HSE06-D3(BJ)": -1.88, "rev-vdW-DF2": -1.75, "RPBE": -1.15, "ωB97M-V": -2.04}, {"member": "acac", "note": "[surface] + Hacac → [Sc with 1 acac, 1 H]. With 1 acac, 1 of the surface's own O has changed site. That state's energy includes this, on which the methods can differ much. acac is acetylacetonate.", "r²SCAN+rVV10": -2.51, "HSE06-D3(BJ)": -2.51, "rev-vdW-DF2": -2.2, "RPBE": -1.1, "ωB97M-V": -2.72}, {"member": "hfac", "note": "[surface] + Hhfac → [Sc with 1 hfac, 1 H]. hfac is hexafluoroacetylacetonate. By a learned potential, the surface with 1 hfac on its Sc atom and 1 H on its O atoms is metastable by about 0.4 eV.", "r²SCAN+rVV10": -2.84, "HSE06-D3(BJ)": -2.74, "rev-vdW-DF2": -2.31, "RPBE": -0.81, "ωB97M-V": -2.94}], "agreement": {"margin": 0.03, "all methods but RPBE": {"on_each_member's_sign": {"agree": 7, "disagree": 0}, "on_each_pair's_order": {"agree": 17, "disagree": 0, "too_close_to_tell": 4}}, "all methods": {"on_each_member's_sign": {"agree": 7, "disagree": 0}, "on_each_pair's_order": {"agree": 10, "disagree": 8, "too_close_to_tell": 3}}, "HSE06-D3(BJ) against r²SCAN+rVV10": {"on_each_member's_sign": {"agree": 7, "disagree": 0}, "on_each_pair's_order": {"agree": 19, "disagree": 0, "too_close_to_tell": 2}, "mean_difference": -0.00286, "mean_absolute_difference_as_percent_of_the_mean_size": 2.1, "mean_absolute_difference_in_changes_between_members_as_percent_of_their_mean_size": 18.0}, "rev-vdW-DF2 against r²SCAN+rVV10": {"on_each_member's_sign": {"agree": 7, "disagree": 0}, "on_each_pair's_order": {"agree": 19, "disagree": 0, "too_close_to_tell": 2}, "mean_difference": 0.324, "mean_absolute_difference_as_percent_of_the_mean_size": 13.8, "mean_absolute_difference_in_changes_between_members_as_percent_of_their_mean_size": 24.1}, "ωB97M-V against r²SCAN+rVV10": {"on_each_member's_sign": {"agree": 7, "disagree": 0}, "on_each_pair's_order": {"agree": 19, "disagree": 0, "too_close_to_tell": 2}, "mean_difference": -0.116, "mean_absolute_difference_as_percent_of_the_mean_size": 4.9, "mean_absolute_difference_in_changes_between_members_as_percent_of_their_mean_size": 10.6}, "RPBE against r²SCAN+rVV10": {"on_each_member's_sign": {"agree": 7, "disagree": 0}, "on_each_pair's_order": {"agree": 12, "disagree": 8, "too_close_to_tell": 1}, "mean_difference": 1.27, "mean_absolute_difference_as_percent_of_the_mean_size": 54.1, "mean_absolute_difference_in_changes_between_members_as_percent_of_their_mean_size": 108.2}}}]}